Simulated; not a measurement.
{"step": "Ni(tmeda)Cl2* → Ni(tmeda)Cl* + Cl*", "covered_by": "C2H5*, 9 in the cell, or 5.5 a nm²", "abbreviations": {"tmeda": "tetramethylethylenediamine, C6H16N2"}, "face": "NiAl(110)", "about": "Part of a network of reactions for the thermal atomic layer deposition of NiAl on itself. The slab was cut from the crystal at rev-vdW-DF2's lattice (a = 2.881 Å), and is 6.2 Å thick, with its lowest 50% of atoms held and Al and Ni outermost. In rev-vdW-DF2 it had the lowest surface energy of 8 endings of 5 low-index faces that aren't polar, each in its smallest cell, at chemical potentials midway between those of the film's equilibria with its two neighbouring solids. In rev-vdW-DF2's tests of this slab with Cl, CO and an adatom, a finer k-mesh than the energies' moved an energy of adsorption by up to 0.02 eV (1.2%), a wider cell (where the site was the same) by 0.01 eV (1.1%), and more held layers by 0.04 eV (2.9%), where the percentages are of those energies' mean size.", "method": "Plane-wave PAW DFT in our DFT code. rev-vdW-DF2 made the structures and vibrations, from starts that learned potentials proposed, and r²SCAN+rVV10, optB88-vdW and RPBE are single points on those structures. optB88-vdW is close kin to rev-vdW-DF2, so their agreement shows little. RPBE has no dispersion, so it binds large fragments too weakly, to the slab and to each other. A star marks what is adsorbed. Energies are electronic, with no zero-point energy unless they say so. PET-MAD ran with D3 dispersion. The slab is Al56Ni56, with its lowest 56 atoms held, in a cell of 1.64 nm² by 27.5 Å, with a dipole correction. Its k-mesh is 2×2 shifted for structures and 3×3 for energies, which are extrapolated from a Gaussian smearing of 0.2 eV. Each energy had a search for lower electronic states. rev-vdW-DF2's also tested for a magnet, and the other methods have spin only where it found one. In a bond or a structure the slab's atoms are marked (s) and the layer's (l), and z is from the slab's highest atom under the layer alone. Atoms count as bonded within 1.22 times the sum of their covalent radii plus 0.1 Å, and hollows of different stacking aren't told apart. Wavenumbers are with the slab held still, so by the reduced mass the stretch of a bond to one of its atoms is too low, by up to about half where that atom is much the lighter. The layer is held still too, so the stretch of a heavy atom's bond to one of its light atoms can be several times too low. The layer's copies are spectators, and whatever the equation names is added to them. Every structure has that same count, which stay whole on the slab but are arranged anew, and its energy is taken against the layer alone, as its own search arranged it, which needn't be the lowest way. What is added can squeeze the spectators into the rest of a small cell, which can cost more than on a wide face at this coverage. Only a metal atom that is added, bare or in a complex, may bond to spectators, and not if one of its ligands is their like. Any other bond to one counts as another species, and so as another step. Whether such a layer would form, or last at a process's temperature, isn't tested here. Each reactant and product is at its lowest found, in a cell of its own with the whole layer. But Ni(tmeda)Cl2* was sought by landing the free molecule, so a lower form may lie behind a barrier. A path may pass through such a form, and the values still count from the given one.", "the_layer_alone_in_rev-vdW-DF2": {"copies_by_their_bonds": {"C to 1 Al": 7, "C to 1 Al and 1 Ni": 2}}, "search": "The learned potential PET-MAD began 18 scans and 40 guesses with the bonds half made, tried tops in 64 further arrangements of the spectators, and refined the lowest. DFT tried 3 of its lowest paths, and a lower one may exist. Moves between sites, of the spectators too, are taken to be faster than the step.", "known_errors": ["Against 15 barriers of small molecules on Ru, Rh, Ir and NiAl, derived from measurements (three are those of functionals that match molecular beams, one of them RPBE), the mean absolute error was 0.41 eV (46% of the mean size) in rev-vdW-DF2, 0.50 (55%) in r²SCAN+rVV10, 0.35 (39%) in optB88-vdW and 0.16 (18%) in RPBE. On average rev-vdW-DF2 put the 7 from the gas 0.56 eV (77%) too low, the 5 splittings on the surface 0.29 eV (31%) too low and the 3 recombinations 0.28 eV (22%) too high. In rev-vdW-DF2, 29 differences between them of over 0.2 eV (0.87 on average) were 58% off, and 86% had the right sign. So rev-vdW-DF2 missed our pass mark (0.2 eV and 25%, with differences under 50% off and 85% right in sign). RPBE met it. Trends between faces are barely tested. No measured case had a halogen, a precursor or a large ligand, or was on Mo or a silicide.", "In all 26 whole reactions that were checked against tabulated enthalpies (of metal halides, carbonyls and RuO₄), all four methods put the way from the gaseous precursor to the film too far uphill, by a mean 1.6 to 1.9 eV a molecule (47% to 57% of the mean size). Their spread doesn't show this error, and how it's shared among the steps is unknown.", "That check is of clean faces. Among spectators only two values were checked, water's binding among O on Ru and CO's barrier to burning among O on Rh (with 0.44 of a layer, against the measured 0.5), and the mean absolute error was 0.18 eV (20% of the mean size) in rev-vdW-DF2, 0.33 (37%) in r²SCAN+rVV10, 0.18 (21%) in optB88-vdW and 0.27 (30%) in RPBE. These are too few for a pass.", "A lower arrangement may exist. A fragment that is no step's reactant has seldom had such a start.", "Of 161 random states and tops on covered faces, a search twice as long from another seed found one lower by over 0.1 eV for 29 (18%), by 1.12 eV at most, and only a higher one for 25. It found one for 1 of the 2 that had none.", "In 14 random cases with no spin in the narrower cells, VASP's r²SCAN+rVV10 gave the saddles' heights over their two ends within 0.008 eV of this program's on average (1.0% of their mean size), and 0.04 eV at worst."], "outcome": "The top is a saddle that was converged on DFT's forces, with a negative curvature along its mode. DFT relaxations from its two sides gave the structures before and after it. Those could stop at 0.05 eV/Å, so either may be a shelf and no true minimum.", "top_above_the_reactants_eV": {"covered": {"rev-vdW-DF2": 0.45, "r²SCAN+rVV10": 0.54, "optB88-vdW": 0.44, "RPBE": 0.17, "range": "0.37 eV, 93% of their mean size (0.10 eV without RPBE)"}, "clean": {"r²SCAN+rVV10": 0.26, "optB88-vdW": 0.25, "RPBE": 0.37}}, "top_above_the_free_molecule_eV": {"covered": {"rev-vdW-DF2": -0.52, "r²SCAN+rVV10": -0.2, "optB88-vdW": -0.79, "RPBE": 1.65, "range": "2.44 eV, 309% of their mean size (0.59 eV without RPBE)", "signs": "differ, but only by RPBE's"}, "clean": {"r²SCAN+rVV10": -1.18, "optB88-vdW": -1.51, "RPBE": 0.29}}, "rise_of_the_top_from_the_clean_face_eV": {"r²SCAN+rVV10": 0.99, "optB88-vdW": 0.72, "RPBE": 1.35, "signs": "agree"}, "rates": {"about": "By transition-state theory, at kT/h over the highest in free energy of the top and the two sides, with no tunnelling, diffusion or count of equivalent paths. Where two fragments meet, a constant is per site, and is to be multiplied by both coverages. The adsorbate's atoms vibrate harmonically on a rigid slab, with imaginary modes and those under 50 cm⁻¹ raised to that, which understates the entropy of what is loosely bound. They leave out the layer's own vibrations and the entropy of its arrangements. The products apart have no energy here, so no rise to them is counted.", "°C": [200, 300, 400], "forward": {"rev-vdW-DF2_zero_point_change_to_the_top_eV": -0.02, "rev-vdW-DF2_prefactor_over_the_top_at_300_°C_per_s": "6.3e+12", "log10_rate_constant_per_s": {"rev-vdW-DF2": [8.1, 9.0, 9.6], "r²SCAN+rVV10": [7.2, 8.2, 8.9], "optB88-vdW": [8.2, 9.1, 9.6], "RPBE": [11.2, 11.5, 11.7], "range": [4.0, 3.3, 2.8], "range_without_RPBE": [1.0, 0.9, 0.7]}}, "from_the_gas": {"about": "Of an ideal gas that is trapped at every collision, and then either leaves or takes this step, on 15 sites a nm². It assumes a free way to where the path begins, which may be a ready hole in the layer, so the real chance may be orders of magnitude lower.", "collisions_per_site_and_s_at_10_Pa": [5200.0, 4700.0, 4300.0], "log10_chance_per_collision_if_the_way_in_is_free": {"rev-vdW-DF2": [-0.1, -0.4, -0.8], "r²SCAN+rVV10": [-2.9, -3.1, -3.2], "optB88-vdW": [0.0, 0.0, 0.0], "RPBE": [-22.5, -19.3, -17.0], "range": [22.5, 19.3, 17.0], "range_without_RPBE": [2.9, 3.1, 3.2]}}}, "in_rev-vdW-DF2": {"apart": {"Ni(tmeda)Cl2*": "Cl to 1 Al; Cl to 1 Ni"}, "along_the_path": {"before": {"eV_against_the_top_on_the_structures_mesh": -0.2, "parting_Ni1–Cl26_Å": 2.31, "bonded": "Cl to 1 Al (×2)"}, "top": {"eV_against_the_top_on_the_structures_mesh": 0.0, "parting_Ni1–Cl26_Å": 3.31, "bonded": "Cl to 2 Al; Cl to 1 Al"}, "after": {"eV_against_the_top_on_the_structures_mesh": -0.1, "parting_Ni1–Cl26_Å": 4.07, "bonded": "Cl to 2 Al and 1 Ni; Cl to 1 Al"}}, "at_the_top": {"bonds_to_the_slab_Å": {"Cl26–Al(s)": [2.37, 2.8], "Cl27–Al(s)": [2.54]}, "own_bonds_Å": {"Ni1–N6": 2.01, "C2–N6": 1.49, "N6–C7": 1.48, "N6–C11": 1.49, "C11–C14": 1.52, "Ni1–N17": 2.08, "C14–N17": 1.48, "N17–C18": 1.48, "N17–C22": 1.48, "Ni1–Cl27": 2.19}, "bader_charge_e": -0.69, "bader_charges_e": {"Ni1": 0.56, "C2": 0.29, "N6": -0.93, "C7": 0.29, "C11": 0.31, "C14": 0.32, "N17": -0.93, "C18": 0.3, "C22": 0.3, "Cl26": -0.78, "Cl27": -0.7}, "work_function_eV": {"the_layer_alone": 4.02, "with_it": 2.72}, "moment_of_the_cell_μB": 0.97, "wavenumbers_cm-1": "33 40 54 60 67 71 90 92 117 125 157 169 191 205 214 218 226 247 262 273 275 293 314 380 394 429 434 453 484 585 754 786 922 933 980 989 1002 1030 1040 1075 1079 1105 1140 1164 1193 1220 1232 1262 1265 1332 1364 1385 1385 1410 1416 1421 1423 1429 1437 1440 1443 1446 1448 1456 1457 2873 2882 2882 2887 2890 2897 2979 2998 3006 3010 3015 3017 3045 3061 3064 3067", "to_the_nearest_spectators_Å": ["H5–H(l) 2.23", "Ni1–H(l) 2.35", "Ni1–H(l) 2.46"]}}, "notes": ["Each method takes the free molecule at its own lowest spin, with 0 unpaired electrons in rev-vdW-DF2, but 2 in r²SCAN+rVV10 and 2 in RPBE. On the surface they all began from rev-vdW-DF2's spin, so one that favours another may bind it too weakly, by up to several tenths of an eV.", "The two faces' tops are bound in unlike ways, so their difference includes a change of path.", "In RPBE the reactant lies above the free molecule at this structure, so barriers and rates from that state mean little there."], "doubts": ["The barrier to getting through the layer from the gas has no estimate here, and may be what limits this step.", "Some of these results are doubtful; see the notes after them."], "notes_on_the_results": {"doubts": ["On a rigid slab the saddle has no imaginary mode, so its lowest one is left out of the rates."]}, "run_times": ["a search for a fragment's layers with the learned potential PET-MAD (238 atoms): 16,288 s on 16 vCPUs (Intel Xeon).", "anneals by molecular dynamics, and relaxations with a learned potential, and not DFT (175 atoms): 123 s on one shared H100.", "relaxations with a learned potential, and not DFT (175 atoms): 2 s on one shared H100.", "rev-vdW-DF2 relaxation of a slab in our DFT code, 5 runs (175 atoms): 387 to 703 s each on 16 vCPUs (AMD EPYC, Intel Xeon).", "rev-vdW-DF2 single point on a slab in our DFT code, with a search for lower electronic states, 3 runs (175 atoms): 96 to 1,097 s each on 16 vCPUs (AMD EPYC, Intel Xeon).", "a search for a fragment's poses with the learned potential PET-MAD (139 atoms): 612 s on 16 vCPUs (AMD EPYC).", "a search for a step's saddles with the learned potential PET-MAD, 2 runs (139 to 202 atoms): 1,663 to 4,329 s each on 16 vCPUs (AMD EPYC, Intel Xeon).", "a search for a fragment's poses among spectators with the learned potential PET-MAD (202 atoms): 984 s on 16 vCPUs (AMD EPYC).", "rev-vdW-DF2 search for a saddle and its ends in our DFT code, with the learned potential PET-MAD choosing the steps (202 atoms): 4,667 s on 16 vCPUs (AMD EPYC).", "r²SCAN+rVV10 single point on a slab in our DFT code, with a search for lower electronic states (175 atoms): 665 s on 16 vCPUs (Intel Xeon).", "optB88-vdW single point on a slab in our DFT code, with a search for lower electronic states (175 atoms): 132 s on 16 vCPUs (Intel Xeon).", "RPBE single point on a slab in our DFT code, with a search for lower electronic states (175 atoms): 245 s on 16 vCPUs (Intel Xeon).", "rev-vdW-DF2 single point on a slab in our DFT code, with a search for lower electronic states (202 atoms): 733 s on 32 vCPUs (Intel Xeon).", "r²SCAN+rVV10 single point on a slab in our DFT code, with a search for lower electronic states (202 atoms): 376 s on 32 vCPUs (AMD EPYC).", "optB88-vdW single point on a slab in our DFT code, with a search for lower electronic states (202 atoms): 377 s on 32 vCPUs (Intel Xeon).", "RPBE single point on a slab in our DFT code, with a search for lower electronic states (202 atoms): 519 s on 32 vCPUs (Intel Xeon).", "rev-vdW-DF2 force constants of an adsorbate by finite differences in our DFT code, 5 runs (202 atoms): 1,724 to 3,667 s each on 16 vCPUs (AMD EPYC, Intel Xeon)."]}